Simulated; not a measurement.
{"formula": "La8GeTe4S3", "space_group": "R-3m", "property": "relaxed structure and formation energy", "method": {"name": "r²SCAN+rVV10", "program": "dft"}, "notes": ["A learned potential took the relaxation's first steps, and DFT finished it. No distortion of lower symmetry was looked for, except any that an order of spins or orbitals brings, so the crystal may be unstable against one.", "The values with spin–orbit coupling rest on a further run, with no atom moved. All the others leave it out.", "The hull is built from a list of measured and predicted phases of these elements, in the same method. Most of those were relaxed by a learned potential and then loosely by DFT, which in a few left the potential's cell as it was.", "The states at the Fermi level are averaged over about 0.1 eV.", "A label such as La1 counts that element's sites, in the structure's order.", "The formation energy is relative to double hcp La, diamond Ge, trigonal Te and orthorhombic S₈.", "Our list of phases has no other structure of this formula, so none was compared."], "structure": {"cell": {"a": 8.674, "c": 22.16}, "sites": [["La", "6c", 0, 0, 0.2624], ["La", "18h", 0.1655, 0.8345, 0.5943], ["Ge", "3a", 0, 0, 0], ["Te", "3b", 0, 0, 0.5], ["Te", "9d", 0.5, 0, 0.5], ["S", "9e", 0.5, 0, 0]], "relaxed_in": "r²SCAN+rVV10", "before_relaxation": {"source": "a calculated one from the Alexandria database", "space_group": "R-3m", "cell": {"a": 8.698, "c": 22.213}, "sites": [["La", "6c", 0, 0, 0.2626], ["La", "18h", 0.1652, 0.8348, 0.5943], ["Ge", "3a", 0, 0, 0], ["Te", "3b", 0, 0, 0.5], ["Te", "9d", 0.5, 0, 0.5], ["S", "9e", 0.5, 0, 0]]}}, "values": {"formation_energy_eV_per_atom": -1.999, "energy_above_hull_meV_per_atom": 15, "cohesive_energy_eV_per_atom": 5.57, "band_gap_eV": 0.0, "states_at_fermi_level_per_eV_per_atom": 0.47, "unenhanced_sommerfeld_coefficient_mJ_per_K2_per_mol_of_atoms": 1.11, "density_g_per_cm3": 6.18, "volume_Å3_per_atom": 30.08, "magnetic_order": "none", "formation_energy_with_spin_orbit_eV_per_atom": -1.996, "band_gap_with_spin_orbit_eV": 0.0, "states_at_fermi_level_with_spin_orbit_per_eV_per_atom": 0.47, "dimensions_of_bonding": 3, "is_polar": false, "nearest_neighbours_Å": {"La–S": 2.96, "La–Ge": 2.99, "La–Te": 3.25}, "neighbours": {"La1": "3 S at 2.96 Å, 3 Te at 3.28 Å and 3 La at 4.03 Å [LaS₃Te₃ octahedron, angles 83 to 94°]", "La2": "2 S at 2.97 Å, 1 Ge at 2.99 Å, 3 Te (1 at 3.25 and 2 at 3.27 Å) and 3 La (1 at 4.03 and 2 at 4.08 Å)", "Ge": "6 La at 2.99 Å [octahedron, angles 86 to 94°]", "Te1": "6 La at 3.25 Å", "Te2": "6 La (4 at 3.27 and 2 at 3.28 Å)", "S": "6 La (2 at 2.96 and 4 at 2.97 Å)"}, "lowest_mixture_of_other_formulas": [{"formula": "La6GeTe5", "space_group": "C2/m", "share_of_atoms": 0.5, "formation_energy_eV_per_atom": -1.763, "structure_is_from": "Alexandria"}, {"formula": "LaS", "space_group": "Fm-3m", "share_of_atoms": 0.375, "formation_energy_eV_per_atom": -2.466, "structure_is_from": "the Materials Project"}, {"formula": "La3GeTe2", "space_group": "Fddd", "share_of_atoms": 0.125, "formation_energy_eV_per_atom": -1.658, "structure_is_from": "Alexandria"}], "energy_above_that_mixture_meV_per_atom": 15}, "notes_on_the_results": {"notes": ["Through its 3 Te and 3 S, La1 shares edges with 12 La, and corners with 6 La (La–S/Te–La 180°). Through its 3 Te and 2 S, La2 shares edges with 8 La, and corners with 9 La (La–S/Te–La 84 to 180°). That count leaves out Ge.", "No lower state came from starting with parallel spins."], "on_the_method": {"known_error": "On compounds with a large volume per atom in our tests, it missed measured formation enthalpies by 0.06 eV per atom and volumes by 1.7% on average. Its competing phases and elements may have used any of our builds. Put on one zero, their energies agreed within 0.13 meV per atom in nine of ten, but about one magnetic run in fifty ended in another state."}}, "run_times": {"relaxation_and_ground_state": ["The learned potential PET-MAD, first guess at the structure, which DFT may not use (16 atoms): 20 s on 4 vCPUs (Intel Xeon).", "r²SCAN+rVV10 single point, 2 runs (16 atoms): 29 s (4×4×4 k-mesh, light settings) and 36 s (25 k-points, spin-polarised) on 4 vCPUs (Intel Xeon).", "r²SCAN+rVV10 single point, 3 runs (16 atoms): from 14 s (4×4×4 k-mesh, spin-polarised, light settings) to 35 s (448 k-points) on 16 vCPUs (Intel Xeon), summing to 69 s.", "r²SCAN+rVV10 relaxation (16 atoms, 108 k-points, 5 steps): 26 s on 16 vCPUs (Intel Xeon).", "r²SCAN+rVV10 single point with band energies (16 atoms, 98 k-points, bands at 60 k-points): 31 s on 16 vCPUs (Intel Xeon).", "r²SCAN+rVV10 single point with density of states (16 atoms, 50 k-points, 400-point k-mesh for the density of states): 33 s on 16 vCPUs (Intel Xeon).", "r²SCAN+rVV10+SOC single point with density of states (16 atoms, 50 k-points, 400-point k-mesh for the density of states): 70 s on 16 vCPUs (Intel Xeon).", "Together these used 67 vCPU-minutes."]}}